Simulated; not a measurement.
{"material": "amorphous SiO₂/largely crystalline HfO₂ with an oxide layer of 50% Po and 50% Ta", "family": "dipole layers between amorphous silica and largely crystalline hafnia", "design": {"dopant": "Po", "codopant": "Ta", "share": 50}, "added_cations_1e14_per_cm2": {"Po": 3.63, "Ta": 3.63}, "method": "Learned potentials made this structure. NEP89 quenched the two films, and PET-MAD relaxed them, and then, with every mass set to 25 u, melted the middle of the stack at 5000 K, held it at 3200 K for 4.5 ps, cooled it to 1400 K in 9 ps and then to 100 K, and relaxed it. r²SCAN at 500 eV (PAW, Γ point, dipole correction) then relaxed it for up to 12 steps, towards 0.12 eV/Å. Atoms tagged 0 stayed where the potentials put them, and those tagged 2 moved as one body. The undoped stacks' and crystalline oxides' values were calculated beforehand in the DFT code, with the same PAW files. A threshold shift is the vacuum step of a blank, which is the same stack with a layer of HfO₂, less this stack's.", "check_against_measurements": "This method missed its check: for six elements, differences between mean shifts were 0.32 V off, where 0.25 was allowed and predicting no change gives 0.44. That supports a large change's direction, and not its size. The other quantities are unchecked. No measured shift was compared for Po.", "limits": "There is no silicon channel, gate metal or fixed charge, and the layer was put at the interface by hand. The potentials have no explicit long-range electrostatics. PET-MAD's energies favour large dipoles more than r²SCAN's do, so it probably exaggerates differences between layers. The slab's free faces can set its gap. The melt's height is fixed by an assumed volume for each oxide, which the added thickness mostly repeats.", "note": "This is one small glass. Its step scatters from glass to glass by 0.6 to 1.2 V, depending on the layer, so only the mean of many is a prediction. A state's shares are as the DFT code divides it among the atoms, and another division would give other shares.", "zero_of_the_shifts": "The blank only adds HfO₂ to HfO₂, which should shift nothing, yet its vacuum step lies 0.26 ± 0.05 V from that of the stack with no layer, for an unknown cause. So the zero of these shifts is unsure by about that much, and those from the blank were mostly more negative than the measured ones.", "threshold_shift_of_all_cells_V": {"mean": -0.796, "standard_error": 0.076, "cells": 125, "mean_from_the_stack_with_no_layer": -0.512}, "r2SCAN": {"vacuum_step_hafnia_less_silica_eV": 0.331, "slab_gap_eV": 2.471, "highest_filled_state_shares": {"O": 0.94, "Si": 0.0, "Hf": 0.06, "Po": 0.0, "Ta": 0.0}, "lowest_empty_state_shares": {"O": 0.48, "Si": 0.04, "Hf": 0.01, "Po": 0.46, "Ta": 0.01}, "threshold_shift_V": -1.924, "largest_force_left_eV_per_angstrom": 0.08, "dopants": {"Po": {"effective_coordination_number": 3.79, "oxygen_bond_angstrom": 2.079, "share_of_its_oxygens_on_Si": 0.25, "share_of_its_oxygens_on_Hf": 0.33}, "Ta": {"effective_coordination_number": 5.7, "oxygen_bond_angstrom": 1.979, "share_of_its_oxygens_on_Si": 0.05, "share_of_its_oxygens_on_Hf": 0.77}}, "Si_O_Si_bridges": 45, "oxygens_on_one_Si": 6, "O_O_bonds": 0}, "structure_from_the_learned_potentials": {"cell_angstrom": [10.5, 10.5, 30.0], "elements": "O O O Si O O Si O O Si Si Si O O Si Si O Si O Si O Si Si Si O O Si O Si O O O Si Si O O Si O O Si O O Si O O O O O O O O O O Si O Si Si O O Si O O O O O O O O Si O O O O O O O Hf Hf Hf Hf Hf Hf O Hf O Hf O O O O Hf O Hf O O O Hf O O Hf O O O O O O Hf Hf O O O O Hf Hf O O O O O O O O O O Hf O O O O O Hf Hf Hf Hf O Hf O Hf O O O O O Hf O O O O Po O O O O O Po Ta O O O O O Ta O O Ta Ta Po Po O O", "tags": "10010000100000111011110111110010001010000100001011110011000110000111010121122221211111121222112222112211111121212121211121222121221122221212122111111111111111111111111111", "positions_angstrom": [[9.938, 0.122, 13.417], [1.394, 6.51, 7.567], [8.62, 4.161, 5.31], [0.391, 6.95, 11.21], [8.257, 10.079, 8.85], [5.277, 7.773, 5.782], [3.845, 8.242, 6.35], [9.301, 0.424, 6.748], [5.475, 8.044, 10.395], [4.896, 7.31, 9.06], [1.675, 0.043, 8.935], [8.517, 4.153, 8.438], [9.757, 8.275, 7.481], [2.667, 0.768, 7.898], [7.626, 0.779, 9.908], [5.639, 0.575, 12.147], [0.42, 3.219, 15.87], [6.628, 7.547, 6.636], [4.047, 6.063, 9.742], [2.719, 0.267, 11.919], [4.029, 2.305, 10.025], [5.885, 7.296, 11.788], [4.367, 3.67, 6.353], [6.446, 9.234, 14.177], [8.844, 1.277, 10.899], [9.749, 5.982, 11.856], [8.352, 5.241, 11.417], [0.23, 8.452, 11.779], [2.022, 5.938, 6.185], [6.277, 7.185, 8.202], [6.502, 8.286, 12.858], [3.202, 4.806, 6.218], [3.911, 0.792, 6.888], [8.727, 9.536, 7.399], [6.674, 2.108, 9.474], [3.847, 7.892, 7.954], [0.437, 9.331, 13.123], [3.892, 2.138, 5.93], [4.679, 3.568, 7.942], [0.535, 7.675, 8.288], [0.061, 2.708, 6.479], [8.265, 3.913, 12.337], [7.195, 4.681, 5.98], [7.486, 8.92, 6.568], [1.434, 8.998, 8.532], [0.747, 5.16, 5.468], [0.136, 8.485, 14.417], [3.81, 9.864, 6.107], [0.025, 7.022, 9.655], [6.593, 0.079, 10.948], [4.46, 6.628, 12.288], [2.673, 1.88, 12.218], [7.202, 4.192, 7.518], [10.064, 4.243, 6.129], [7.006, 6.127, 11.599], [3.446, 5.858, 11.253], [5.148, 2.332, 8.87], [7.341, 6.294, 5.919], [0.371, 0.977, 8.734], [3.883, 2.75, 11.57], [2.078, 0.039, 10.473], [2.702, 7.331, 5.595], [9.688, 4.899, 7.581], [8.979, 2.593, 8.554], [5.714, 4.137, 5.502], [1.916, 6.381, 11.41], [5.29, 2.204, 12.232], [8.385, 4.835, 9.861], [9.943, 1.676, 7.603], [6.099, 4.348, 17.745], [5.21, 1.019, 7.884], [4.247, 10.289, 11.913], [9.969, 0.804, 24.69], [3.139, 2.276, 16.689], [8.328, 9.496, 19.083], [1.22, 3.197, 22.674], [2.972, 4.614, 23.155], [1.219, 1.952, 24.262], [8.225, 7.196, 24.265], [1.215, 1.654, 16.843], [6.471, 4.616, 23.155], [6.541, 0.124, 19.071], [8.044, 1.525, 19.323], [8.186, 8.121, 20.535], [6.444, 7.132, 20.646], [4.8, 8.222, 20.658], [6.435, 3.882, 21.009], [8.231, 8.446, 22.683], [10.007, 1.869, 20.798], [1.221, 5.725, 22.875], [9.972, 9.861, 23.168], [1.223, 8.446, 22.682], [1.271, 2.876, 20.553], [1.398, 6.737, 16.072], [9.975, 8.493, 24.645], [2.971, 8.495, 24.638], [8.221, 1.95, 24.26], [2.969, 3.247, 24.63], [7.802, 9.164, 15.002], [8.261, 3.139, 20.517], [9.97, 3.246, 24.635], [4.72, 0.476, 22.871], [10.118, 9.633, 20.982], [3.409, 5.311, 17.076], [4.996, 9.097, 18.889], [1.169, 6.943, 18.788], [2.781, 5.44, 19.122], [7.583, 5.543, 17.461], [4.722, 5.729, 22.867], [9.92, 4.466, 21.002], [6.468, 3.246, 24.626], [1.067, 4.417, 19.08], [2.969, 9.863, 23.164], [9.542, 9.791, 15.643], [2.976, 6.052, 24.683], [5.348, 1.569, 19.485], [8.223, 0.473, 22.876], [8.454, 6.806, 18.923], [3.321, 8.21, 16.991], [2.896, 4.468, 20.993], [2.97, 0.806, 24.686], [7.863, 4.794, 15.518], [1.218, 0.474, 22.877], [4.718, 3.202, 22.672], [6.47, 9.864, 23.164], [6.493, 9.703, 21.002], [6.472, 6.052, 24.683], [10.081, 7.052, 20.768], [8.226, 3.197, 22.674], [8.223, 5.726, 22.871], [9.847, 0.441, 19.303], [4.524, 2.931, 20.569], [4.719, 1.952, 24.256], [4.724, 7.199, 24.262], [9.971, 6.051, 24.688], [9.972, 4.612, 23.16], [1.987, 4.956, 14.342], [1.222, 7.198, 24.266], [8.558, 4.338, 18.944], [6.473, 8.494, 24.635], [2.879, 1.856, 20.876], [4.722, 8.451, 22.679], [6.468, 0.806, 24.684], [1.341, 8.372, 20.54], [1.386, 10.142, 16.214], [3.914, 3.765, 18.814], [6.284, 7.134, 17.119], [9.768, 5.559, 17.22], [9.524, 2.117, 12.643], [1.937, 9.947, 13.035], [5.899, 2.455, 15.931], [4.699, 4.537, 15.146], [9.753, 0.706, 17.089], [6.236, 0.237, 13.587], [3.306, 6.213, 15.209], [1.335, 8.481, 17.218], [5.162, 8.762, 15.033], [1.096, 9.501, 18.847], [9.98, 8.375, 16.913], [6.275, 10.204, 17.098], [0.988, 1.748, 18.767], [4.555, 3.549, 16.895], [2.976, 9.421, 21.102], [8.274, 2.025, 14.205], [5.247, 8.65, 16.986], [10.011, 5.699, 19.365], [6.696, 3.531, 14.426], [0.054, 5.163, 15.37], [3.234, 7.035, 20.222], [3.566, 4.304, 11.682]]}, "structure_after_r2SCAN": {"cell_angstrom": [10.5, 10.5, 30.0], "elements": "O O O Si O O Si O O Si Si Si O O Si Si O Si O Si O Si Si Si O O Si O Si O O O Si Si O O Si O O Si O O Si O O O O O O O O O O Si O Si Si O O Si O O O O O O O O Si O O O O O O O Hf Hf Hf Hf Hf Hf O Hf O Hf O O O O Hf O Hf O O O Hf O O Hf O O O O O O Hf Hf O O O O Hf Hf O O O O O O O O O O Hf O O O O O Hf Hf Hf Hf O Hf O Hf O O O O O Hf O O O O Po O O O O O Po Ta O O O O O Ta O O Ta Ta Po Po O O", "tags": "10010000100000111011110111110010001010000100001011110011000110000111010121122221211111121222112222112211111121212121211121222121221122221212122111111111111111111111111111", "positions_angstrom": [[9.86, 0.061, 13.412], [1.394, 6.51, 7.567], [8.62, 4.161, 5.31], [0.371, 6.916, 11.218], [8.257, 10.079, 8.85], [5.277, 7.773, 5.782], [3.845, 8.242, 6.35], [9.301, 0.424, 6.748], [5.469, 8.023, 10.406], [4.896, 7.31, 9.06], [1.675, 0.043, 8.935], [8.517, 4.153, 8.438], [9.757, 8.275, 7.481], [2.667, 0.768, 7.898], [7.6, 0.754, 9.936], [5.589, 0.508, 12.183], [0.366, 2.99, 15.992], [6.628, 7.547, 6.636], [4.04, 6.056, 9.727], [2.667, 0.237, 11.938], [4.024, 2.284, 10.014], [5.867, 7.255, 11.803], [4.367, 3.67, 6.353], [6.393, 9.153, 14.249], [8.809, 1.246, 10.925], [9.734, 5.936, 11.837], [8.33, 5.19, 11.433], [0.213, 8.401, 11.817], [2.022, 5.938, 6.185], [6.277, 7.185, 8.202], [6.447, 8.231, 12.9], [3.202, 4.806, 6.218], [3.911, 0.792, 6.888], [8.727, 9.536, 7.399], [6.666, 2.095, 9.484], [3.847, 7.892, 7.954], [0.379, 9.288, 13.169], [3.892, 2.138, 5.93], [4.679, 3.568, 7.942], [0.535, 7.675, 8.288], [0.061, 2.708, 6.479], [8.249, 3.866, 12.341], [7.195, 4.681, 5.98], [7.486, 8.92, 6.568], [1.434, 8.998, 8.532], [0.747, 5.16, 5.468], [0.131, 8.416, 14.456], [3.81, 9.864, 6.107], [0.032, 7.02, 9.654], [6.547, 0.056, 10.964], [4.44, 6.582, 12.28], [2.629, 1.856, 12.195], [7.202, 4.192, 7.518], [10.064, 4.243, 6.129], [6.989, 6.092, 11.6], [3.433, 5.825, 11.238], [5.148, 2.332, 8.87], [7.341, 6.294, 5.919], [0.371, 0.977, 8.734], [3.86, 2.708, 11.566], [2.059, 0.011, 10.474], [2.702, 7.331, 5.595], [9.688, 4.899, 7.581], [8.979, 2.593, 8.554], [5.714, 4.137, 5.502], [1.898, 6.332, 11.399], [5.243, 2.141, 12.254], [8.363, 4.821, 9.86], [9.943, 1.676, 7.603], [6.061, 4.112, 17.86], [5.21, 1.019, 7.884], [4.19, 10.24, 11.932], [9.916, 0.579, 24.847], [3.078, 2.077, 16.856], [8.28, 9.258, 19.247], [1.167, 2.972, 22.831], [2.919, 4.389, 23.312], [1.167, 1.727, 24.419], [8.172, 6.971, 24.422], [1.147, 1.429, 17.02], [6.419, 4.39, 23.312], [6.487, -0.102, 19.225], [7.983, 1.283, 19.514], [8.115, 7.876, 20.695], [6.37, 6.906, 20.808], [4.738, 8.018, 20.814], [6.389, 3.644, 21.144], [8.178, 8.221, 22.84], [9.96, 1.648, 20.964], [1.168, 5.5, 23.032], [9.92, 9.636, 23.325], [1.17, 8.221, 22.839], [1.236, 2.641, 20.725], [1.343, 6.536, 16.198], [9.923, 8.268, 24.802], [2.918, 8.27, 24.795], [8.168, 1.724, 24.417], [2.916, 3.022, 24.787], [7.777, 9.095, 15.022], [8.213, 2.915, 20.68], [9.917, 3.02, 24.792], [4.667, 0.251, 23.028], [10.08, 9.414, 21.134], [3.329, 5.09, 17.212], [4.954, 8.839, 18.995], [1.111, 6.711, 18.908], [2.714, 5.214, 19.292], [7.545, 5.312, 17.614], [4.67, 5.504, 23.024], [9.862, 4.253, 21.146], [6.416, 3.021, 24.783], [1.013, 4.178, 19.225], [2.916, 9.638, 23.321], [9.521, 9.588, 15.797], [2.923, 5.827, 24.84], [5.284, 1.364, 19.562], [8.17, 0.248, 23.033], [8.379, 6.558, 19.08], [3.275, 7.996, 17.069], [2.84, 4.239, 21.132], [2.918, 0.581, 24.843], [7.776, 4.614, 15.639], [1.166, 0.249, 23.034], [4.665, 2.977, 22.829], [6.418, 9.638, 23.321], [6.411, 9.482, 21.137], [6.42, 5.827, 24.84], [10.025, 6.828, 20.901], [8.174, 2.972, 22.831], [8.171, 5.5, 23.028], [9.786, 0.216, 19.495], [4.491, 2.705, 20.714], [4.666, 1.727, 24.413], [4.671, 6.974, 24.419], [9.919, 5.826, 24.845], [9.92, 4.387, 23.317], [1.938, 4.741, 14.515], [1.17, 6.972, 24.423], [8.515, 4.09, 19.081], [6.421, 8.269, 24.792], [2.847, 1.634, 21.02], [4.669, 8.226, 22.836], [6.416, 0.581, 24.841], [1.294, 8.148, 20.71], [1.323, 9.932, 16.371], [3.891, 3.579, 18.962], [6.244, 6.902, 17.185], [9.724, 5.322, 17.357], [9.45, 2.037, 12.7], [1.863, 9.952, 13.058], [5.829, 2.248, 16.017], [4.652, 4.365, 15.292], [9.693, 0.508, 17.226], [6.152, 0.153, 13.633], [3.229, 6.009, 15.373], [1.291, 8.249, 17.378], [5.144, 8.637, 15.13], [1.038, 9.258, 18.993], [9.935, 8.138, 17.0], [6.286, 9.966, 17.236], [0.949, 1.494, 18.935], [4.488, 3.347, 17.053], [2.916, 9.202, 21.242], [8.192, 1.943, 14.212], [5.227, 8.44, 17.1], [9.96, 5.458, 19.518], [6.587, 3.387, 14.568], [0.014, 4.929, 15.534], [3.168, 6.825, 20.367], [3.554, 4.267, 11.658]]}, "run_times": ["melt and quench of 2 cells with the learned potential PET-MAD, 64 runs (170 atoms): 2,126 to 9,686 s each on 4 vCPUs (AMD EPYC, Intel Xeon).", "r²SCAN relaxation, 126 runs (170 atoms): 477 to 2,727 s each on 16 vCPUs (AMD EPYC, Intel Xeon).", "HSE06 single point, 4 runs (170 atoms): 732 to 1,342 s each on 16 vCPUs (AMD EPYC, Intel Xeon)."]}